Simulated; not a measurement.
{"formula": "Y3Ir2", "space_group": "P-3m1", "property": "plasma frequency and Fermi velocity", "method": {"name": "r²SCAN", "program": "The DFT code and BoltzTraP2 26.3.1", "known_error": "In our tests on 28 metals, its plasma frequencies missed the measured ones by 13% in the median and were mostly too high, most of all in the magnets Fe and FeSn, at 1.7 and 2.6 times the measured."}, "notes": ["BoltzTraP2 interpolated the bands from 511 irreducible k-points. The sums over the Fermi surface are at 300 K, without spin–orbit coupling. The plasma frequency is Drude's, unscreened. All electrons are taken to have one mean free path λ, which isn't calculated. Correlations that make electrons heavier are left out."], "structure": {"cell": {"a": 4.757, "c": 6.002}, "sites": [["Y", "1a", 0, 0, 0], ["Y", "2d", "1/3", "2/3", 0.3357], ["Ir", "2d", "1/3", "2/3", 0.831]], "relaxed_in": "r²SCAN", "starting_structure": "a calculated one from the Alexandria database"}, "values": {"plasma_frequency_eV": 4.12, "rms_fermi_velocity_1e5_m_per_s": 5.25, "resistivity_times_mean_free_path_1e-16_ohm_m2": 16.2, "lowest_plasma_frequency_eV": 3.63, "highest_plasma_frequency_eV": 4.96, "resistivity_times_mean_free_path_along_best_axis_1e-16_ohm_m2": 11.3, "resistivity_times_mean_free_path_along_worst_axis_1e-16_ohm_m2": 20.6}, "ground_state": {"method": "r²SCAN", "program": "dft", "energy_above_hull_meV_per_atom": 14, "magnetic_order": "none"}, "notes_on_the_results": {"notes": ["The plasma frequency is 3.63 eV in the ab plane and 4.96 along c, with a root mean square of 4.12. On their own k-mesh, these sums have 0.55 states per eV and atom at the Fermi level.", "The resistivity times λ is 20.6 × 10⁻¹⁶ Ω m² in the ab plane and 11.3 along c, with a harmonic mean of 16.2."]}, "run_times": {"this_property": ["r²SCAN single point with band energies, 4 runs (5 atoms, 448 k-points): from 6 s (bands at 94 k-points) to 22 s (bands at 320 k-points) on 4 vCPUs (AMD EPYC), summing to 50 s.", "r²SCAN single point with band energies (5 atoms, 448 k-points, bands at 511 k-points): 8 s on 16 vCPUs (AMD EPYC).", "BoltzTraP2, band interpolation and Boltzmann transport, 3 runs (5 atoms, 3 bands): from 5 s (94 irreducible k-points) to 8 s (511 irreducible k-points) on 4 vCPUs (Intel Xeon), summing to 19 s.", "Together these used 6.7 vCPU-minutes."]}}